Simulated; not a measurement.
{"material": "amorphous SiO₂/largely crystalline HfO₂ with an oxide layer of 50% Ag and 50% Mg", "family": "dipole layers between amorphous silica and largely crystalline hafnia", "design": {"dopant": "Mg", "codopant": "Ag", "share": 50}, "added_cations_1e14_per_cm2": {"Ag": 3.63, "Mg": 3.63}, "method": "Learned potentials made this structure. NEP89 quenched the two films, and PET-MAD relaxed them, and then, with every mass set to 25 u, melted the middle of the stack at 5000 K, held it at 3200 K for 4.5 ps, cooled it to 1400 K in 9 ps and then to 100 K, and relaxed it. r²SCAN at 500 eV (PAW, Γ point, dipole correction) then relaxed it for up to 12 steps, towards 0.12 eV/Å. Atoms tagged 0 stayed where the potentials put them, and those tagged 2 moved as one body. The undoped stacks' and crystalline oxides' values were calculated beforehand in the DFT code, with the same PAW files. A threshold shift is the vacuum step of a blank, which is the same stack with a layer of HfO₂, less this stack's.", "check_against_measurements": "This method missed its check: for six elements, differences between mean shifts were 0.32 V off, where 0.25 was allowed and predicting no change gives 0.44. That supports a large change's direction, and not its size. The other quantities are unchecked. No measured shift was compared for Ag.", "limits": "There is no silicon channel, gate metal or fixed charge, and the layer was put at the interface by hand. The potentials have no explicit long-range electrostatics. PET-MAD's energies favour large dipoles more than r²SCAN's do, so it probably exaggerates differences between layers. The slab's free faces can set its gap. The melt's height is fixed by an assumed volume for each oxide, which the added thickness mostly repeats.", "note": "This is one small glass. Its step scatters from glass to glass by 0.6 to 1.2 V, depending on the layer, so only the mean of many is a prediction. A state's shares are as the DFT code divides it among the atoms, and another division would give other shares.", "zero_of_the_shifts": "The blank only adds HfO₂ to HfO₂, which should shift nothing, yet its vacuum step lies 0.26 ± 0.05 V from that of the stack with no layer, for an unknown cause. So the zero of these shifts is unsure by about that much, and those from the blank were mostly more negative than the measured ones.", "threshold_shift_of_all_cells_V": {"mean": -0.776, "standard_error": 0.081, "cells": 123, "mean_from_the_stack_with_no_layer": -0.506}, "r2SCAN": {"vacuum_step_hafnia_less_silica_eV": -0.797, "slab_gap_eV": 2.8, "highest_filled_state_shares": {"O": 0.39, "Si": 0.01, "Hf": 0.02, "Ag": 0.58, "Mg": 0.0}, "lowest_empty_state_shares": {"O": 0.44, "Si": 0.05, "Hf": 0.07, "Ag": 0.41, "Mg": 0.03}, "threshold_shift_V": -0.374, "largest_force_left_eV_per_angstrom": 0.056, "dopants": {"Ag": {"effective_coordination_number": 2.49, "oxygen_bond_angstrom": 2.251, "share_of_its_oxygens_on_Si": 0.5, "share_of_its_oxygens_on_Hf": 0.6}, "Mg": {"effective_coordination_number": 3.95, "oxygen_bond_angstrom": 2.017, "share_of_its_oxygens_on_Si": 0.64, "share_of_its_oxygens_on_Hf": 0.43}}, "Si_O_Si_bridges": 44, "oxygens_on_one_Si": 8, "O_O_bonds": 0}, "structure_from_the_learned_potentials": {"cell_angstrom": [10.5, 10.5, 28.0], "elements": "O O O O O Si Si O O O O O O O Si O O Si O O O Si Si Si Si O O Si O O O Si O Si O O O O O O O Si O O O Si O Si O O Si Si O O Si O Si O O Si Si O O O Si O Si O O Si O Si Hf Hf Hf Hf Hf O O O O Hf O O Hf O Hf Hf Hf O O O O Hf O Hf O O O O O O O O O O O O O O O Hf Hf O Hf O Hf O O O Hf O Hf O O O O Hf O Hf O Hf Hf Hf O O O O O O O O O Hf Ag O Ag O O Mg Mg O Ag O Mg Mg O Ag", "tags": "11101111001111100001111010001011000001101101100001000001001011000110000121212121212221212211122211122221221121121221221211112211111121221221221111111111111111", "positions_angstrom": [[1.86, 8.554, 13.221], [1.497, 6.979, 10.256], [2.079, 4.53, 9.934], [6.349, 4.383, 5.64], [6.365, 8.764, 9.355], [7.907, 8.691, 14.28], [5.25, 8.303, 13.104], [4.072, 7.138, 10.134], [3.03, 7.819, 5.992], [0.044, 4.913, 8.37], [0.567, 0.482, 9.749], [8.244, 3.101, 11.942], [7.646, 0.528, 11.271], [6.013, 7.722, 11.772], [2.653, 9.518, 12.222], [4.617, 9.996, 6.161], [5.6, 1.878, 5.646], [1.66, 4.864, 8.427], [2.139, 3.711, 7.394], [8.495, 9.945, 15.172], [8.457, 8.76, 12.71], [6.991, 2.051, 11.496], [2.717, 7.91, 9.571], [7.954, 4.515, 5.904], [5.661, 7.493, 10.227], [3.749, 8.804, 8.341], [10.024, 2.492, 7.326], [2.183, 3.877, 5.774], [6.176, 2.538, 10.126], [4.959, 3.397, 7.72], [2.055, 0.57, 12.1], [9.64, 3.493, 11.184], [3.728, 3.622, 5.344], [8.817, 10.15, 6.04], [9.662, 0.844, 5.309], [1.021, 2.878, 5.178], [1.15, 9.013, 8.339], [5.942, 2.066, 12.701], [6.466, 6.426, 9.254], [2.187, 6.271, 7.832], [4.517, 7.081, 13.823], [1.368, 5.518, 11.066], [5.723, 0.973, 8.119], [9.236, 9.143, 10.094], [2.633, 9.236, 10.584], [6.803, 7.678, 8.191], [1.872, 5.429, 5.365], [10.202, 9.527, 8.823], [5.679, 7.827, 7.022], [4.218, 9.5, 12.645], [5.149, 3.364, 6.092], [10.038, 2.383, 5.698], [9.385, 9.998, 7.542], [8.171, 4.303, 7.52], [5.798, 0.552, 6.537], [3.655, 1.708, 9.47], [9.48, 3.697, 8.268], [8.848, 3.365, 5.158], [0.373, 2.504, 11.604], [4.233, 8.568, 6.827], [8.74, 9.843, 11.534], [9.189, 3.077, 9.686], [7.244, 10.468, 6.157], [8.555, 5.945, 5.388], [9.135, 7.288, 6.107], [2.083, 5.427, 12.444], [5.085, 2.225, 8.916], [8.223, 7.359, 7.466], [0.26, 7.228, 6.285], [1.817, 6.752, 6.32], [8.934, 8.699, 5.306], [0.632, 0.937, 11.334], [0.994, 1.417, 22.406], [5.332, 4.968, 18.643], [3.589, 3.168, 21.321], [10.47, 8.399, 18.721], [8.837, 6.668, 21.298], [9.026, 10.132, 19.165], [2.472, 4.916, 21.025], [6.413, 6.668, 18.764], [7.717, 4.918, 21.013], [2.871, 3.217, 17.46], [4.96, 3.172, 22.794], [7.402, 10.162, 22.831], [6.254, 1.416, 22.417], [6.379, 3.174, 18.748], [3.59, 6.669, 21.318], [7.97, 3.181, 17.132], [8.835, 10.167, 21.297], [2.146, 3.165, 22.842], [10.27, 4.991, 11.247], [9.053, 6.678, 19.137], [6.555, 8.452, 17.038], [6.254, 4.917, 22.414], [10.204, 3.167, 22.773], [0.998, 4.915, 22.408], [1.299, 8.461, 17.178], [6.675, 1.375, 16.946], [3.957, 4.959, 17.098], [4.999, 1.424, 20.836], [4.999, 8.418, 20.834], [7.403, 6.668, 22.829], [2.144, 6.668, 22.834], [9.195, 1.21, 17.174], [7.718, 8.417, 21.01], [10.246, 1.421, 20.816], [3.811, 3.196, 19.162], [9.327, 3.163, 19.006], [10.247, 8.421, 20.818], [8.695, 2.856, 15.309], [3.846, 10.252, 19.143], [6.256, 8.415, 22.413], [7.83, 6.767, 17.251], [7.402, 3.169, 22.831], [0.998, 8.418, 22.405], [1.098, 6.69, 18.899], [3.587, 10.171, 21.317], [4.958, 10.171, 22.789], [6.369, 10.178, 18.864], [2.143, 10.168, 22.838], [2.409, 10.283, 17.427], [9.112, 5.054, 17.142], [5.292, 1.383, 18.615], [8.125, 7.218, 14.992], [10.205, 6.669, 22.772], [4.958, 6.669, 22.794], [1.088, 10.144, 18.975], [5.157, 8.439, 18.632], [3.894, 6.661, 19.128], [2.519, 6.704, 17.373], [1.447, 1.856, 17.806], [10.346, 5.06, 18.7], [8.835, 3.168, 21.298], [10.343, 1.27, 18.783], [2.471, 1.42, 21.023], [10.246, 4.916, 20.82], [1.225, 0.067, 15.725], [2.473, 8.421, 21.024], [4.997, 4.922, 20.835], [3.733, 8.515, 17.216], [10.202, 10.173, 22.771], [7.718, 1.417, 21.019], [9.096, 8.405, 17.273], [7.796, 10.076, 17.373], [3.9, 2.086, 11.842], [6.649, 4.899, 16.865], [5.554, 5.852, 15.233], [2.011, 6.761, 15.468], [6.316, 9.011, 14.082], [1.266, 8.634, 15.172], [2.542, 0.127, 9.074], [1.426, 4.605, 17.554], [8.437, 4.921, 14.467], [3.896, 1.438, 17.071], [9.868, 0.973, 15.339], [2.646, 6.677, 13.681], [10.039, 0.105, 12.171], [6.355, 1.646, 14.75]]}, "structure_after_r2SCAN": {"cell_angstrom": [10.5, 10.5, 28.0], "elements": "O O O O O Si Si O O O O O O O Si O O Si O O O Si Si Si Si O O Si O O O Si O Si O O O O O O O Si O O O Si O Si O O Si Si O O Si O Si O O Si Si O O O Si O Si O O Si O Si Hf Hf Hf Hf Hf O O O O Hf O O Hf O Hf Hf Hf O O O O Hf O Hf O O O O O O O O O O O O O O O Hf Hf O Hf O Hf O O O Hf O Hf O O O O Hf O Hf O Hf Hf Hf O O O O O O O O O Hf Ag O Ag O O Mg Mg O Ag O Mg Mg O Ag", "tags": "11101111001111100001111010001011000001101101100001000001001011000110000121212121212221212211122211122221221121121221221211112211111121221221221111111111111111", "positions_angstrom": [[1.779, 8.722, 13.073], [1.464, 7.014, 10.232], [2.062, 4.554, 9.943], [6.349, 4.383, 5.64], [6.365, 8.792, 9.321], [7.842, 8.955, 14.146], [5.184, 8.465, 13.009], [4.031, 7.187, 10.134], [3.03, 7.819, 5.992], [0.044, 4.913, 8.37], [0.524, 0.528, 9.674], [8.169, 3.196, 11.902], [7.611, 0.647, 11.174], [5.983, 7.816, 11.733], [2.62, 9.669, 12.112], [4.617, 9.996, 6.161], [5.6, 1.878, 5.646], [1.66, 4.864, 8.427], [2.139, 3.711, 7.394], [8.431, 10.28, 14.914], [8.377, 8.886, 12.587], [6.932, 2.146, 11.432], [2.679, 7.953, 9.54], [7.954, 4.515, 5.904], [5.623, 7.543, 10.203], [3.749, 8.804, 8.341], [10.024, 2.492, 7.326], [2.183, 3.877, 5.774], [6.151, 2.63, 10.06], [4.959, 3.397, 7.72], [2.038, 0.712, 11.958], [9.578, 3.568, 11.17], [3.728, 3.622, 5.344], [8.817, 10.15, 6.04], [9.662, 0.844, 5.309], [1.021, 2.878, 5.178], [1.15, 9.013, 8.339], [5.827, 2.155, 12.58], [6.43, 6.449, 9.258], [2.187, 6.271, 7.832], [4.394, 7.26, 13.692], [1.328, 5.564, 11.049], [5.723, 0.973, 8.119], [9.208, 9.181, 10.059], [2.586, 9.303, 10.505], [6.803, 7.678, 8.191], [1.872, 5.429, 5.365], [10.202, 9.527, 8.823], [5.679, 7.827, 7.022], [4.181, 9.666, 12.516], [5.149, 3.364, 6.092], [10.038, 2.383, 5.698], [9.385, 9.998, 7.542], [8.171, 4.303, 7.52], [5.798, 0.552, 6.537], [3.629, 1.728, 9.421], [9.48, 3.697, 8.268], [8.848, 3.365, 5.158], [0.328, 2.591, 11.56], [4.233, 8.568, 6.827], [8.696, 9.962, 11.442], [9.16, 3.093, 9.68], [7.244, 10.468, 6.157], [8.555, 5.945, 5.388], [9.135, 7.288, 6.107], [2.042, 5.463, 12.43], [5.067, 2.232, 8.894], [8.223, 7.359, 7.466], [0.26, 7.228, 6.285], [1.817, 6.752, 6.32], [8.934, 8.699, 5.306], [0.592, 1.032, 11.246], [1.004, 1.822, 22.1], [5.352, 5.341, 18.356], [3.598, 3.572, 21.016], [10.496, 8.816, 18.436], [8.847, 7.072, 20.992], [9.053, 10.536, 18.878], [2.482, 5.32, 20.72], [6.412, 7.044, 18.484], [7.727, 5.322, 20.708], [2.919, 3.602, 17.119], [4.969, 3.576, 22.489], [7.411, 10.566, 22.526], [6.263, 1.82, 22.112], [6.403, 3.559, 18.49], [3.599, 7.073, 21.013], [8.019, 3.567, 16.854], [8.845, 10.571, 20.991], [2.156, 3.569, 22.537], [10.219, 5.061, 11.217], [9.066, 7.079, 18.846], [6.606, 8.836, 16.788], [6.264, 5.321, 22.109], [10.214, 3.571, 22.467], [1.008, 5.319, 22.102], [1.366, 8.86, 16.943], [6.723, 1.776, 16.704], [4.0, 5.344, 16.784], [5.009, 1.828, 20.53], [5.009, 8.822, 20.529], [7.412, 7.072, 22.523], [2.154, 7.072, 22.529], [9.242, 1.558, 16.872], [7.728, 8.821, 20.705], [10.256, 1.825, 20.511], [3.82, 3.58, 18.846], [9.347, 3.557, 18.692], [10.256, 8.826, 20.512], [8.747, 3.22, 15.049], [3.852, 10.654, 18.832], [6.265, 8.819, 22.107], [7.87, 7.143, 17.014], [7.412, 3.573, 22.525], [1.008, 8.823, 22.1], [1.101, 7.095, 18.634], [3.597, 10.575, 21.012], [4.968, 10.575, 22.484], [6.38, 10.575, 18.587], [2.153, 10.572, 22.533], [2.435, 10.682, 17.11], [9.179, 5.455, 16.835], [5.305, 1.778, 18.336], [8.131, 7.506, 14.851], [10.215, 7.073, 22.467], [4.968, 7.073, 22.489], [1.112, 10.563, 18.667], [5.176, 8.829, 18.324], [3.903, 7.047, 18.839], [2.524, 7.076, 17.139], [1.487, 2.245, 17.465], [10.37, 5.456, 18.41], [8.845, 3.572, 20.992], [10.386, 1.676, 18.47], [2.48, 1.824, 20.717], [10.256, 5.32, 20.514], [1.204, 0.399, 15.413], [2.483, 8.825, 20.719], [5.006, 5.326, 20.53], [3.78, 8.892, 16.898], [10.212, 10.577, 22.466], [7.727, 1.821, 20.714], [9.153, 8.8, 16.972], [7.828, 10.464, 17.12], [3.769, 2.439, 11.739], [6.711, 5.259, 16.618], [5.599, 5.993, 14.906], [1.833, 7.036, 15.3], [6.24, 9.193, 13.972], [1.133, 8.928, 14.974], [2.513, 0.167, 9.024], [1.496, 4.982, 17.372], [8.485, 5.272, 14.222], [3.948, 1.826, 16.749], [9.86, 1.317, 15.032], [2.523, 6.863, 13.562], [9.997, 0.213, 12.086], [6.225, 1.914, 14.615]]}, "run_times": ["melt and quench of 2 cells with the learned potential PET-MAD, 64 runs (158 atoms): 2,712 to 5,168 s each on 4 vCPUs (AMD EPYC, Intel Xeon).", "r²SCAN relaxation, 124 runs (158 atoms): 103 to 993 s each on 16 vCPUs (AMD EPYC, Intel Xeon).", "HSE06 single point, 3 runs (158 atoms): 887 to 1,082 s each on 16 vCPUs (Intel Xeon)."]}